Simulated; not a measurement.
{"formula": "Bi10Mo3O24", "space_group": "C2", "property": "surface energy and band edges", "of": {"face": "(0 0 1)", "terminations": ["O (out of MoO), with O at 0.80 Å, Mo (out of MoO) at 1.36 Å, half a plane of O at 2.12 Å and Bi at 2.33 Å beneath it as cut", "half a plane of O, with O (out of MoO) at 0.72 Å, O at 0.98 Å, Mo at 1.43 Å, O at 1.52 Å, O at 1.88 Å, Mo (out of MoO) at 2.08 Å and 2 O at 2.85 Å beneath it as cut"]}, "method": {"name": "r²SCAN on a slab", "program": "dft"}, "notes": ["The cut isn't flat, but goes round some atoms.", "The slab's two sides differ, so its energy and stress are their means, and any pair of numbers is in the order of the terminations.", "The slab is bare and stoichiometric. A learned potential (PET-OMat) chose its cut.", "The values leave out spin–orbit coupling.", "The remaining notes are on the crystal's structure and ground state.", "With spin–orbit coupling a gap in r²SCAN is usually too narrow, so it needn't be nearer the real one than the gap without."], "caution": "Some of these results are doubtful; see the notes after them.", "values": {"mean_surface_energy_J_per_m2": null, "ionisation_energy_eV": null, "electron_affinity_eV": null}, "structure": {"cell": {"a": 23.734, "b": 5.658, "c": 8.729, "beta": 95.89}, "sites": [["Bi", "4c", 0.0367, 0.0003, 0.324], ["Bi", "4c", 0.0759, 0.5, 0.5907], ["Bi", "4c", 0.1483, 0.4789, 0.2475], ["Bi", "4c", 0.1929, 0.9182, 0.5458], ["Bi", "4c", 0.2397, 0.4764, 0.8126], ["Mo", "2a", 0, 0.5169, 0], ["Mo", "4c", 0.1265, 0.9575, 0.9251], ["O", "2b", 0, 0.2047, 0.5], ["O", "2b", 0, 0.7186, 0.5], ["O", "4c", 0.0102, 0.3472, 0.8353], ["O", "4c", 0.06, 0.6987, 0.0512], ["O", "4c", 0.0757, 0.892, 0.7666], ["O", "4c", 0.1029, 0.2669, 0.405], ["O", "4c", 0.1086, 0.1364, 0.0813], ["O", "4c", 0.1084, 0.7557, 0.4247], ["O", "4c", 0.171, 0.7153, 0.9892], ["O", "4c", 0.1757, 0.1386, 0.8372], ["O", "4c", 0.1757, 0.5725, 0.6438], ["O", "4c", 0.222, 0.7493, 0.3478], ["O", "4c", 0.2231, 0.2642, 0.313]], "relaxed_in": "r²SCAN", "starting_structure": "a calculated one from the Materials Project", "slab": {"atoms": 111, "thickness_A": 26.0, "surface_cell": {"a": 5.66, "b": 12.2, "gamma": 76.6}}}, "ground_state": {"method": "r²SCAN", "program": "dft", "energy_above_hull_meV_per_atom": 0, "magnetic_order": "none"}, "notes_on_the_results": {"notes": ["As cut, the slab has an electric field inside, from a polar cut or from charge that passes between its sides, and it wasn't relaxed. Another termination of this face needn't have one. Such a field tilts a slab's levels, and makes its energy depend on its thickness. So its figures are unreliable, and none is given as a value.", "The cut breaks 4.5 Bi–O (2.54 to 2.59 Å) and 1.5 Mo–O (2.49 Å) bonds per nm², besides 13.4 Bi–O (2.72 to 3.03 Å) contacts, for the two new faces together.", "The remaining notes are on the crystal's structure and ground state.", "The ground state's band edges weren't searched for again with spin–orbit coupling, so its gap with that may be too wide.", "Without spin–orbit coupling, a wide gap in r²SCAN of an oxide of Bi is typically within about 10% of the measured edge of absorption."], "on_the_method": {"known_error": "None applies, since it gives no value."}}, "run_times": {"this_property": ["The learned potential PET-OMat, first guess at the structure, which DFT may not use (37 atoms): 12 s on 4 vCPUs (AMD EPYC).", "The learned potential PET-OMat, screening and relaxations of candidate slabs, 7 runs: from 11 s (at most 128 atoms) to 12 min (at most 128 atoms, 12 faces) on 16 vCPUs (AMD EPYC), summing to 35 min.", "r²SCAN single point, 19 runs: from 15 s (37 atoms, 6 k-points, cell with vacuum) to 10 min (111 atoms, 50 k-points, cell with vacuum) on 16 vCPUs, summing to 51 min.", "r²SCAN single point (222 atoms, 16 k-points, cell with vacuum): 12 min on 32 vCPUs (AMD EPYC).", "r²SCAN relaxation in a fixed cell, 2 runs (6 k-points, cell with vacuum): 35 s (37 atoms, 9 steps) and 61 s (74 atoms, 8 steps) on 16 vCPUs.", "r²SCAN single point with band energies (74 atoms, 12 k-points, bands at 29 k-points, cell with vacuum): 1.9 min on 16 vCPUs (AMD EPYC).", "r²SCAN single point with band energies, 2 runs (37 atoms, 15 k-points, bands at 1 k-point): 37 s each on 4 vCPUs (Intel Xeon).", "HSE06 single point with band energies (37 atoms, 15 k-points, bands at 4 k-points): 1.7 min on 16 vCPUs (AMD EPYC).", "HSE06 single point (37 atoms, 6 k-points, cell with vacuum): 13 min on 16 vCPUs (AMD EPYC).", "Together these used 34 vCPU-hours.", "These runs were for 6 cuts of its faces together."]}}